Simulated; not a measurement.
{"formula": "SrMg11Al", "space_group": "C2/m", "property": "optical response and colour of a metal", "method": {"name": "r²SCAN", "program": "dft", "known_error": "In our tests on 21 metals, its reflectance near 633 nm missed the measured one by 4 percentage points in the median, but by 19 to 28 in copper, TiN and AuAl₂, and in an earlier test by 38 in VN."}, "notes": ["The spectrum is that of independent particles, without local fields or spin–orbit coupling. The free electrons' damping isn't calculated, but taken as 0.1 eV. The transitions between bands are smeared by 0.1 eV, and their lifetimes, which would smooth peaks and dips, are left out.", "A reflectance is a flat surface's at normal incidence, and the colour is that of its mirror reflection in daylight. They and ε are means over polarisations. The film is free-standing and has that mean ε, and the sunlight is AM1.5G. The sphere is far smaller than the wavelength, and a value for a range is a mean over photon energy.", "The lowest plasmon is taken as the first energy at which ε₁ rises through zero with an ε₂ under 2, or under 5 if that zero is sharp. The strongest peak of energy loss can lie far higher. Over 8 eV ε₁ often grazes zero, so the plasmon can be many eV wide, and another zero could have counted. Its energy hasn't been tested against measurement."], "structure": {"cell": {"a": 5.859, "b": 14.633, "c": 7.836, "beta": 111.29}, "sites": [["Sr", "2a", 0, 0, 0], ["Mg", "2c", 0, 0, 0.5], ["Mg", "4e", 0.25, 0.25, 0], ["Mg", "8j", 0.106, 0.3925, 0.2218], ["Mg", "8j", 0.1785, 0.1753, 0.3577], ["Al", "2d", 0, 0.5, 0.5]], "relaxed_in": "r²SCAN", "starting_structure": "a calculated one from the Alexandria database"}, "values": {"unscreened_plasma_energy_of_free_electrons_eV": 4.47, "least_unscreened_plasma_energy_over_polarisations_eV": 4.05, "polarisation_of_plasmon_and_onset": "in the direction in which the crystal conducts best", "lowest_plasmon_eV": 10.81, "interband_onset_eV": null, "reflectance_percent": {"450 nm": 84, "550 nm": 83, "633 nm": 83, "650 nm": 83}, "permittivity_at_633_nm": {"ε1": -27, "ε2": 17}, "interband_ε2": {"0.5 eV": 144, "0.75 eV": 83, "1 eV": 62, "1.25 eV": 52, "1.5 eV": 36, "2 eV": 15, "3 eV": 4.3, "5 eV": 1.0}, "plasmonic_quality_−ε1/ε2_at_633_nm": 1.6, "colour_CIELAB": {"L*": 93, "a*": 0, "b*": 0, "C*": 0}, "sunlight_absorbed_by_an_opaque_piece_percent": 18, "daylight_through_a_10_nm_film_percent": 22, "width_of_hyperbolic_range_eV": 0.0, "absorption_of_a_small_sphere_in_water_um2_per_um3": {"400 to 700 nm": 8.5, "700 to 1350 nm": 2.2}, "mean_interband_ε2_from_800_to_2500_nm": 69}, "ground_state": {"method": "r²SCAN", "program": "dft", "energy_above_hull_meV_per_atom": 10, "magnetic_order": "none"}, "notes_on_the_results": {"notes": ["The free electrons' plasma energy is 4.47 eV (5.1 at 5° from a, 4.2 along b and 4.1 nearly perpendicular to the ab plane). The plasmon is given for light polarised in the direction in which the crystal conducts best. With the transitions between bands, the lowest plasmon lies at 10.81 eV, where that polarisation's ε₁ rises through zero and ε₂, with the free electrons' part, is 0.08.", "For light polarised in the direction in which the crystal conducts best, the ε₂ of the transitions between bands is already over 1 at 0.3 eV, the lowest energy that is looked at, so no onset is given. A clear window, in which it stays under 1 just above the plasmon, is looked for only where the plasmon lies under 5 eV.", "At 633 nm, depending on the polarisation, the reflectance runs from 82 to 85%, a contrast of 3 points.", "The absorption of a small sphere of it in water has no strong, clear peak between 0.5 and 5 eV, but rises to 475 μm² per μm³ by 5 eV. The sphere's plasmon needs ε₁ near −3.5 and a small ε₂."]}, "run_times": {"this_property": ["r²SCAN single point with independent-particle optics (13 atoms, 240 k-points, 156 bands, k·p interpolation between the k-points): 70 s on 16 vCPUs (AMD EPYC)."]}}